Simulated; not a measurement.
{"formula": "CrRuZn", "space_group": "I4mm", "property": "Bader charges", "method": {"name": "r²SCAN, with Bader's analysis of the density", "program": "our DFT code", "known_error": "In our tests on over 100 crystals, our DFT code's and VASP's mean charges of an element differed by 0.01 e in the median, and by about 0.3 e at most, in perchlorates, where our DFT code's match a calculation with all the electrons."}, "notes": ["A Bader charge is not an oxidation state: in a salt it's usually smaller, and in an alloy it also counts how the atoms share the space.", "Our own script averages the atoms' charges, and gives any maximum of the density on a bond between two like atoms of a non-metal or metalloid to those atoms.", "Electrons between the atoms, as in an electride, count as an atom's unless the density has a maximum there.", "The remaining notes are on the crystal's structure and ground state.", "r²SCAN puts the magnetic metals Cr, Fe and Co too low in energy beside many of their compounds, so one that has been made can seem unstable, most of all where that element is among its competing phases.", "r²SCAN can give a metal moments that are too large, or that the real one lacks, and can choose the wrong order.", "r²SCAN's large moments on Cr made several metals' volumes over 5% too large in our tests."], "structure": {"cell": {"a": 3.046, "c": 8.665}, "sites": [["Cr", "2a", 0, 0, 0], ["Ru", "2a", 0, 0, 0.3431], ["Zn", "2a", 0, 0, 0.6724]], "relaxed_in": "r²SCAN", "starting_structure": "a calculated one from the Alexandria database"}, "values": {"mean_charges_e": {"Cr": 0.75, "Ru": -0.76, "Zn": 0.0}, "mean_basin_volumes_Å3": {"Cr": 10.7, "Ru": 17.2, "Zn": 12.3}}, "ground_state": {"method": "r²SCAN", "program": "our DFT code", "energy_above_hull_meV_per_atom": 68, "magnetic_order": "antiferromagnetic"}, "run_times": {"this_property": ["Our DFT code, r²SCAN single point with Bader charges (6 atoms, 1,024 k-points, spin-polarised): 36 s on 4 vCPUs (AMD EPYC)."]}}